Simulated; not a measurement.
{"formula": "FeCo10B3", "space_group": "Fm-3m", "property": "pair of antisites", "of": {"defect": "Co and Fe on each other's sites", "charge": 0}, "method": {"name": "r²SCAN supercell, relaxed in a fixed cell", "program": "dft", "known_error": "It wasn't checked against measurement; in our tests larger cells changed it by up to 0.52 eV, and may change it by more where the two atoms aren't neighbours or leave their sites."}, "notes": ["Two nearby atoms of unlike elements, from among B, Co and Fe, were exchanged in a ferromagnetic supercell of 112 atoms that repeats every 10.3 Å, and all atoms were relaxed in the fixed cell.", "An element's sites are numbered in the order in which the structure lists them.", "The remaining notes are on the crystal's structure and ground state.", "r²SCAN puts the magnetic metals Cr, Fe and Co too low in energy beside many of their compounds, so one that has been made can seem unstable, most of all where that element is among its competing phases.", "r²SCAN can give a metal moments that are too large, or that the real one lacks, and can choose the wrong order."], "values": {"energy_to_exchange_two_nearby_atoms_eV": 0.05}, "structure": {"cell": {"a": 10.345}, "sites": [["Fe", "8c", 0.25, 0.25, 0.25], ["Co", "32f", 0.3804, 0.3804, 0.3804], ["Co", "48h", 0, 0.1686, 0.1686], ["B", "24e", 0.2785, 0, 0]], "relaxed_in": "r²SCAN", "starting_structure": "a calculated one from the Alexandria database"}, "ground_state": {"method": "r²SCAN", "program": "dft", "energy_above_hull_meV_per_atom": 71, "magnetic_order": "ferromagnetic"}, "notes_on_the_results": {"notes": ["The cheapest pair that stays exchanged is Co2–Fe (2.85 Å), whose exchange takes 0.05 eV.", "The mean distance to the atoms that were nearest to each site goes from 2.08 to 2.13 Å with Fe on Co2's site (2 B) and from 2.34 to 2.32 Å with Co on Fe's site (4 Co).", "The exchanged atoms' moments: Fe +2.8 μB, against +3.1 on its own site; Co +2.2 μB, against +1.8 on its own site. Each is counted in a sphere whose size follows the atom's shortest bond, so part of a change can come from that. It changes the crystal's net moment by −0.16 μB.", "A learned potential (PET-OMat) gave DFT its first guesses, and found no other low minimum by pushing the atoms around this pair, leaving aside any in which it goes back. Also relaxed: Co1–Fe (2.34 Å), 0.26 eV higher; B–Co1 (4.44 Å), 3.92 eV higher; B–Co1 (3.94 Å), 4.00 eV higher. Part of that comparison is only on the relaxation's coarser k-points. B–Co1 (2.04 Å) doesn't count, since on relaxing one of the two atoms goes back to its own site. Further pairs were relaxed only with that potential, which puts B–Fe (3.67 Å) and B–Co2 (2.08 Å) higher, though it can misrank them."]}, "run_times": {"this_property": ["Choice of a supercell, 2 runs: 1 to 2 s each on 16 vCPUs.", "The learned potential PET-OMat, relaxations of a supercell with an antisite pair, 2 runs (112 atoms): 35 s (5 defect positions) and 65 s (2 defect positions) on 16 vCPUs.", "r²SCAN relaxation in a fixed cell, 7 runs (112 atoms, 3×3×3 k-mesh, spin-polarised): from 5.0 min (5 steps) to 12 min (11 steps) on 16 vCPUs (AMD EPYC), summing to 50 min.", "r²SCAN single point, 8 runs (spin-polarised): from 27 s (28 atoms, 8×8×8 k-mesh) to 7.1 min (112 atoms, 3×3×3 k-mesh) on 16 vCPUs, summing to 33 min.", "r²SCAN single point (28 atoms, 108 k-points, spin-polarised): 39 s on 4 vCPUs (Intel Xeon).", "r²SCAN single point, 4 runs (112 atoms, 128 k-points, spin-polarised): 10 to 33 min each on 32 vCPUs, summing to 85 min.", "Together these used 68 vCPU-hours.", "Its runs, timed or not, include those on the perfect crystal."]}}